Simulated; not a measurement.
{"formula": "Zr3TiN4", "space_group": "Pm-3m", "property": "phonon-limited electrical resistivity", "method": {"name": "An attempt at harmonic phonons and their coupling to the electrons by linear response in r²SCAN, without spin–orbit coupling, and then at the Boltzmann equation, whose result our own script scales to the converged plasma energy", "program": "dft", "known_error": "In our tests it gave 0.35 to 1.6 times the measured resistivities of 37 compounds, and typically 0.85 times."}, "notes": ["The resistivity is the ordered model's. Scattering by disorder is left out, and can far outweigh the phonons', so the disordered alloy's may be many times higher.", "The DFT code relaxed the crystal again in r²SCAN, where its volume is the same. Linear response gave its harmonic phonons and their coupling to the electrons, on a mesh that stands for a supercell 14 Å wide. The electrons' smearing of 0.4 eV, with which the phonons were calculated, can hide a weak charge-density wave."], "caution": "Some of these results are doubtful; see the notes after them.", "values": {"resistivity_300K_microohm_cm": null}, "structure": {"cell": {"a": 4.517}, "sites": [["Zr", "3c", 0, 0.5, 0.5], ["Ti", "1a", 0, 0, 0], ["N", "1b", 0.5, 0.5, 0.5], ["N", "3d", 0.5, 0, 0]], "relaxed_in": "r²SCAN", "starting_structure": "an ordered model of a disordered alloy, made by putting other elements into a structure from the Materials Project or the Crystallography Open Database and relaxing it with the learned potential PET-OMat"}, "ground_state": {"method": "r²SCAN", "program": "dft", "energy_above_hull_meV_per_atom": 63, "magnetic_order": "antiferromagnetic", "kind_of_order_is_decided_in_this_method": false}, "notes_on_the_results": {"notes": ["No value is given. The ground state has moments, which a run in PBEsol didn't keep, and this calculation is of the crystal without them.", "The run's numbers follow all the same. They may be far off.", "By the Boltzmann equation, phonons give a perfect crystal 22.5 μΩ cm at 300 K.", "Carriers, in r²SCAN: a plasma energy of 8.07 eV, 0.38 states per eV per atom at the Fermi level, and a root mean square speed of 0.87 × 10⁶ m/s.", "Scattering: λ = 1.02, and λ_tr = 1.39 with each collision counted by how much it turns the current. Half of λ_tr comes from phonons under 19.4 meV. The lifetime, by Drude's formula, is 3.34 fs.", "In μΩ cm, the resistivity is 1207 λ_tr over the square of the plasma energy in eV, times 0.90 for how fully 300 K excites the phonons, and times 0.97 for the rest: the current favours the states that scatter least, and the bands change within kT of the Fermi level. With only the temperature and the phonons' excitation changed, as in Ziman's formula, it rises by 0.397% per K at 300 K, and falls to 2.8 μΩ cm at 77 K, where that formula errs high. Half of the resistivity at 77 K comes from phonons under 14.6 meV.", "The mean free path, weighted by the current, is 3.11 nm. A square wire 8 nm wide along an edge of the cubic cell would have 28.2 μΩ cm, if its walls scatter every electron diffusely. Wires in other directions may differ: in our two tests on cubic metals, they gave up to 7% more in NiAl, and about twice as much in ReO₃.", "By Drude's formula, the resistivity is scaled from the plasma energy on the Fermi surface's mesh to the converged one. The mean free path isn't scaled, and its change with the mesh isn't given. With an eighth of the points on the mesh for the Fermi surface, the resistivity comes out 6% lower, and the wire's differs by 8%. That is usually mostly the coarser mesh's own error, and no error bar. The full mesh's density of states is within 3% of the converged one. The phonons' own mesh wasn't refined. The phonons were calculated directly at none of the wavevectors that would double the primitive cell, so an instability there could be missed.", "The remaining notes are on the crystal's structure and ground state.", "The magnetic order is undecided, since the lowest states are too close to rank with confidence. Only some starts reach its moments, and DFT often gives such a metal moments that the real one lacks, so this one's may not be real."]}, "run_times": {"this_property": ["r²SCAN single point, 2 runs (8 atoms): 2 s (5×5×5 k-mesh) and 5 s (11×11×11 k-mesh) on 4 vCPUs.", "r²SCAN relaxation (8 atoms, 500 k-points, 3 steps): 5 s on 4 vCPUs (Intel Xeon 6975P-C).", "r²SCAN DFPT electron–phonon coupling with its ground state, Boltzmann resistivity and Eliashberg equations (8 atoms, 6×6×6 k-mesh, 3×3×3 q-mesh, 18×18×18 fine k- and q-mesh): 27 min on 16 vCPUs (AMD EPYC).", "Together these used 7.2 vCPU-hours."]}}